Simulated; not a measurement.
{"formula": "K2AgAs3Se6", "space_group": "P2_1/c", "property": "point defect", "of": {"defect": "interstitial Se"}, "method": {"name": "HSE06 supercell at one k-point, with the atoms held where r²SCAN+rVV10 left them after a search in PBEsol, and corrected for its size", "program": "VASP 6.6.1, with our DFT code for the band gap and the permittivities, and pydefect 0.10.1 for the correction"}, "notes": ["Charges from +2 to −2 were calculated, in a supercell of 96 atoms whose images lie 14.7 Å apart. There, at one mean-value k-point, away from Γ, VASP relaxed 16 defect structures with PBEsol, and then, with r²SCAN+rVV10, the best at each charge that the defect held. A relaxation stops, often at its first step in the second functional, once it is predicted to gain under 4 meV more in the first or 8 meV in the second, and that gain is counted. One that runs out of steps may have up to 50 meV left. The size correction (after Kumagai and Oba) uses a static permittivity of 8.9 to 11.8 by axis.", "VASP then ran HSE06 on six of the defect's structures and on the perfect cell, with the atoms held. Those are the states that were stable in r²SCAN or might become so, and the hybrid hasn't tested any other charge. The valence-band top is the perfect cell's highest level, moved by r²SCAN's step from its k-point to the true top, and the gap of 2.1 eV is HSE06's by our DFT code.", "Only its likeliest places were calculated, so a lower one may have been missed. Only the nearest neighbours are listed, so longer bonds may be left out.", "The remaining notes are on the crystal's structure and ground state.", "r²SCAN+rVV10 puts Cu's and Ag's filled d levels too high, so such a compound's gap is typically 0.6 to 1.1 eV too narrow, and can close."], "structure": {"cell": {"a": 12.598, "b": 7.504, "c": 17.93, "beta": 127.96}, "sites": [["K", "4e", 0.0846, 0.1175, 0.2399], ["K", "4e", 0.2813, 0.6331, 0.6133], ["Ag", "4e", 0.0266, 0.0097, 0.4269], ["As", "4e", 0.2816, 0.0919, 0.6575], ["As", "4e", 0.3341, 0.558, 0.3699], ["As", "4e", 0.3863, 0.169, 0.5066], ["Se", "4e", 0.0889, 0.2234, 0.056], ["Se", "4e", 0.1527, 0.6924, 0.229], ["Se", "4e", 0.2158, 0.0943, 0.9196], ["Se", "4e", 0.2522, 0.5844, 0.959], ["Se", "4e", 0.3839, 0.2098, 0.8142], ["Se", "4e", 0.4582, 0.2426, 0.6644]], "relaxed_in": "r²SCAN+rVV10", "starting_structure": "a measured one from the Crystallography Open Database"}, "values": {"host_band_gap_eV": 2.14, "stable_charges": [2, 0, -2], "further_charges_may_be_stable": true, "transition_levels": [{"charges": "+2/0", "above_valence_band_eV": 0.44, "below_conduction_band_eV": 1.69}, {"charges": "0/-2", "above_valence_band_eV": 1.61, "below_conduction_band_eV": 0.53}]}, "ground_state": {"method": "r²SCAN+rVV10", "program": "our DFT code", "energy_above_hull_meV_per_atom": 0, "magnetic_order": "none"}, "notes_on_the_results": {"notes": ["As the Fermi level rises through the gap, the defect's charge goes from +2 to 0, then −2. (+2/0) lies 0.44 eV above the valence-band top and 1.69 eV below the conduction-band bottom. It takes more than one electron at once, but there the charge +1 lies 0.10 eV higher, so near that a negative U isn't shown. (0/−2) lies 1.61 eV above the valence-band top and 0.53 eV below the conduction-band bottom. It takes more than one electron at once (negative U), and there the charge −1 lies 0.11 eV higher.", "Counting from the valence-band top, the study from r²SCAN+rVV10's energies, in the same gap, has (+2/+1) at 0.33 eV; (+1/0) at 0.45 eV; (0/−2) at 1.45 eV.", "At a charge of −2, it has 3 As at 2.40 to 2.92 Å and 1 K at 3.25 Å. At a charge of 0, it has 1 Se at 2.33 Å and 1 Ag at 2.66 Å, and one Se atom has moved 0.9 Å away from it. At a charge of +2, it has 2 Se at 2.34 to 2.45 Å, and one K atom has moved 1.0 Å away from it."], "on_the_method": {"known_error": "This sort of defect wasn't checked systematically, but donors' levels deeper than 0.1 eV were 0.3 eV from measured ones on average, and anion vacancies' 0.5 eV."}}, "run_times": {"this_property": ["Our DFT code, r²SCAN single point, 2 runs (48 atoms): 25 s (12 k-points) and 40 s (32 k-points) on 16 vCPUs (Intel Xeon).", "Our DFT code, r²SCAN single point with band energies, 4 runs (48 atoms): from 31 s (18 k-points, bands at 4 k-points) to 2.2 min (12 k-points, bands at 55 k-points) on 16 vCPUs, summing to 5.6 min.", "Our DFT code, HSE06 single point with band energies (48 atoms, 4 k-points, bands at 3 k-points): 1.8 h on 32 vCPUs (Intel Xeon).", "Our DFT code, r²SCAN DFPT Γ-point phonons, permittivity and Born charges with their ground state (48 atoms, 12 k-points, further k-points of its own for the field's response): 22 min on 16 vCPUs (Intel Xeon).", "pydefect, finite-size charge corrections, 27 runs: 2 to 6 s each on 4 vCPUs, summing to 71 s.", "Its runs, timed or not, include those on the perfect crystal, and the semilocal search for the defect's structures."]}}